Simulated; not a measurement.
{"formula": "Ni(O2)2F2", "space_group": "Pca2_1", "property": "lattice thermal conductivity", "of": {"temperature_K": 600}, "method": {"name": "the phonons' Boltzmann equation with three-phonon, four-phonon and isotope scattering but none by spins, and wave-like tunnelling between branches, on forces from r²SCAN+rVV10", "program": "The DFT code, phono3py 4.13 and FourPhonon 1.3, with our own scripts for the force constants", "known_error": "In our tests near 300 K, some in PBEsol, crystals that were too anharmonic for this method or had imaginary modes came out at 0.3 to 4 times the measured value."}, "notes": ["The crystal is taken as perfectly ordered, and any mixing of its elements on one kind of site, as in a solid solution, would usually lower the conductivity, and greatly if their masses differ widely.", "The forces are those of the antiferromagnetic state that was calculated, at 0 K. Heat that the spins carry is left out, and so is their scattering of phonons. That scattering would lower the lattice's part, above all where the spins are disordered. In our test at 300 K, MnF₂, MnO and MnTe, and NiO and Fe₂O₃ with a U, came out at 0.7 to 1.4 times their measured conductivities, but Cr₂O₃ at 3.4 times.", "An element's sites are numbered in the order in which the structure lists them.", "Wavevectors q are in the reciprocal axes of the conventional cell.", "The remaining notes are on the crystal's structure and ground state.", "Without a U, the gap in r²SCAN+rVV10 of a compound with moments on an open d shell can be several times too narrow.", "r²SCAN+rVV10 can choose the wrong magnetic order, or give one to a crystal that really has none."], "caution": "Some of these results are doubtful; see the notes after them.", "structure": {"cell": {"a": 14.265, "b": 4.8, "c": 5.22}, "sites": [["Ni", "4a", 0.205, 0.3173, 0], ["O", "4a", 0.0512, 0.4846, 0.3078], ["O", "4a", 0.1098, 0.5766, 0.1616], ["O", "4a", 0.095, 1.0738, 0.8875], ["O", "4a", 0.081, 1.0071, 0.6669], ["F", "4a", 0.207, 0.0994, 0.3037], ["F", "4a", 0.1981, 0.5219, 0.6872]], "relaxed_in": "r²SCAN+rVV10", "starting_structure": "a calculated one from the Alexandria database"}, "values": {"conductivity_W_per_m_K": null}, "ground_state": {"method": "r²SCAN+rVV10", "program": "dft", "energy_above_hull_meV_per_atom": 130, "magnetic_order": "antiferromagnetic"}, "notes_on_the_results": {"notes": ["The conductivity isn't settled, since at 600 K the calculated widths of its phonons are on average 84.7% of their frequencies, counting none as over 100%, and we trust this perturbation theory only up to 8%. Without four-phonon scattering, whose calculated rates are unsure once they are so high, the mean width would be 25.9%. The fitted force constants give no imaginary phonon.", "Much of the heat would pass by tunnelling between modes, which this method overestimates in a crystal of weakly bound layers, chains or molecules. The solution itself came to 0.52 W/(m K), as a mean over directions. That and the figures below may be far off, and count as no values. In our tests, crystals that were too anharmonic mostly came out at 0.4 to 0.9 times their measured conductivities, but CuI at 4 times. The force constants were fitted to the forces in 36 randomly displaced supercells, with Born charges found by perturbation theory with PBEsol+U, on the crystal as relaxed in that, with a U of 6.2 eV on Ni.", "By direction, the solution came to 0.43 W/(m K) along a, 0.23 along b and 0.90 along c. The lowest isn't settled, since much of it is tunnelling between modes, which this method overestimates across weakly bound layers or chains. The middle principal value, 0.43, may be too high, since 99% of it is tunnelling between modes, which this method overestimates across weakly bound chains or molecules.", "The heat capacity is 2.96 MJ/(m³ K). In displacements as large as classical thermal motion's, the cubic forces are 26% of the harmonic ones. The strongest bonds set that figure, which says little of a loosely held atom. Over all the modes, most of which carry little heat, the phonons' widths are on average 84.7% of their frequencies, and would be 25.9% without four-phonon scattering. Four-phonon collisions make 53% of the scattering of those that carry the heat.", "Half of the heat is carried by phonons below 495 cm⁻¹, and nine tenths below 519, in a spectrum that reaches 1520 and whose widest gap runs from 533 to 1494. Half is carried by free paths of over 0.22 nm, in modes that hold 0.91% of the heat capacity. Half is carried by phonons that are faster than 1.3 km/s, and half by those that live longer than 0.23 ps. These medians follow whichever modes still carry the heat, so more scattering can raise them.", "By frequency, 13% of the heat is carried below 400 cm⁻¹, and from there, in steps of 100 cm⁻¹, the shares are 42 and 45%. By branch, counted from the lowest at each wavevector, the first 6 carry 0, 0, 0, 0, 0 and 0%, and the other 78 together 99%.", "These are the 8 modes with the largest shares of the heat on this mesh of 189 wavevectors, each with its number of equivalent wavevectors, its frequency, speed and lifetime, and their joint share: branch 76 at q = (1/3, 1/9, 1/7), ×8, 517 cm⁻¹, 1.8 km/s, 0.31 ps, 4.4%; branch 76 at q = (1/3, 0, 1/7), ×4, 519 cm⁻¹, 2.7 km/s, 0.29 ps, 4.4%; branch 73 at q = (1/3, 2/9, 2/7), ×8, 503 cm⁻¹, 1.6 km/s, 0.35 ps, 3.8%; branch 76 at q = (0, 1/9, 1/7), ×4, 522 cm⁻¹, 2.1 km/s, 0.37 ps, 3.5%; branch 73 at q = (1/3, 1/9, 2/7), ×8, 511 cm⁻¹, 1.5 km/s, 0.33 ps, 3.4%; branch 72 at q = (1/3, 1/9, 1/7), ×8, 469 cm⁻¹, 1.5 km/s, 0.34 ps, 3.2%; branch 71 at q = (1/3, 1/9, 0), ×4, 468 cm⁻¹, 2.1 km/s, 0.29 ps, 3.0%; branch 73 at q = (1/3, 0, 1/7), ×4, 503 cm⁻¹, 2.2 km/s, 0.26 ps, 2.9%. The modes nearest Γ also stand for the longer waves that the mesh misses, so their shares, and those of the lowest frequencies, depend on the mesh. The four-phonon rates are sampled at random, so the lifetime and share of a mode that is scattered mostly that way can be far off.", "It would be 17% higher without four-phonon scattering, the same with one isotope of each element, and the same by relaxation times, which treat every collision as resisting the flow. Tunnelling between modes gives 98% of it, or 0.51 W/(m K), which is left out of the shares of the heat above. In grains of 100 nm, whose walls scatter every phonon, it is 0.52 W/(m K), or 100% as much. That includes 0.51 W/(m K) of tunnelling, which was calculated again with the walls' scattering added to the modes' widths. Of the heat in those grains, tunnelling aside, half is carried below 495 cm⁻¹ and nine tenths below 519, and the lowest three branches carry 1%. Tunnelling isn't calculated again for the mean values without four-phonon scattering and with one isotope of each element, but is held at 0.51 W/(m K).", "By the fitted force constants, the lowest optical mode at Γ is 28 cm⁻¹, with 80% of its kinetic energy on O (31% on O1 and 27% on O3) and 12% on F; and the lowest mode of the waves that double the cell, at q = (1/2, 0, 0), is 13 cm⁻¹, moving the atoms mostly along b, with 43% of its kinetic energy on O (12% on O1 and 12% on O2), 34% on Ni and 23% on F (12% on F2 and 11% on F1). Under 40 cm⁻¹ the fit can be off by tens of cm⁻¹, and can hide a weak instability. A mode can be low because its atoms are heavy, so these shares needn't show which atom is held most loosely.", "At 600 K its phonons are strongly damped. Heat then also shifts their frequencies, which is left out, and can change the value by a third or more. The widths and the four-phonon share may be too high, and the conductivity too low, since the crystal has stiff bonds, with phonons up to 1520 cm⁻¹, and where such bonds swing, as in a molecular ion, this method can overstate four-phonon scattering.", "In its harmonic spectrum, by frozen waves, a mode at Γ or on the zone's boundary is too soft, beside the calculation's noise, to be sure of its frequency or that it's real.", "The remaining notes are on the crystal's structure and ground state.", "The crystal's relaxation moved far from the starting structure."]}, "run_times": {"this_property": ["Drawing of randomly displaced supercells: 5 s on 4 vCPUs (AMD EPYC).", "r²SCAN+rVV10 single point, 40 runs (spin-polarised): from 62 s (224 atoms, 2 k-points) to 6.8 min (280 atoms, 2×2×2 k-mesh) on 16 vCPUs (AMD EPYC), summing to 93 min.", "PBEsol+U single point (56 atoms, 16 k-points, spin-polarised): 19 s on 16 vCPUs (AMD EPYC).", "PBEsol+U relaxation, 3 runs (56 atoms, spin-polarised): from 25 s (12 k-points, 2 steps) to 89 s (16 k-points, 15 steps) on 16 vCPUs (AMD EPYC), summing to 2.7 min.", "PBEsol+U single point with band energies, 2 runs (56 atoms, 48 k-points, spin-polarised): 54 s (bands at 4 k-points) and 96 s (bands at 39 k-points) on 16 vCPUs (AMD EPYC).", "PBEsol+U DFPT permittivity and Born charges with their ground state (56 atoms, 16 k-points, further k-points of its own for the field's response, spin-polarised): 2.1 min on 16 vCPUs (AMD EPYC).", "phono3py and FourPhonon, phonon Boltzmann transport with three-phonon scattering and randomly sampled four-phonon processes, after a fit of force constants to given forces (28 atoms, 189 three-phonon q-points): 16 min on 16 vCPUs (AMD EPYC).", "Together these used 31 vCPU-hours."]}}